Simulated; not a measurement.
{"formula": "W2MoSe6", "space_group": "P-6m2", "property": "point defect", "of": {"defect": "Mo on W's site"}, "method": {"name": "HSE06 supercell at one k-point, with the atoms held where r²SCAN+rVV10 left them after a search in PBEsol, and corrected for its size", "program": "VASP 6.6.1, with our DFT code for the band gap and the permittivities, and pydefect 0.10.1 for the correction"}, "notes": ["Charges from +2 to −2 were calculated, in a supercell of 81 atoms whose images lie 9.9 Å apart. There, at one mean-value k-point, away from Γ, VASP relaxed 15 defect structures with PBEsol, and then, with r²SCAN+rVV10, the best at each charge that the defect held. A relaxation stops, often at its first step in the second functional, once it is predicted to gain under 4 meV more in the first or 8 meV in the second, and that gain is counted. One that runs out of steps may have up to 50 meV left. The size correction (after Kumagai and Oba) uses a static permittivity of 5.6 to 14.7 by axis.", "VASP then ran HSE06 on one of the defect's structures and on the perfect cell, with the atoms held. Those are the states that were stable in r²SCAN or might become so, with any other spin that lay lowest in PBEsol but that neither of the two could hold, and the hybrid hasn't tested any other charge. The valence-band top is the perfect cell's highest level, moved by r²SCAN's step from its k-point to the true top, and the gap of 1.5 eV is HSE06's by our DFT code. These values leave out spin–orbit coupling, which narrows the ground state's gap by 0.08 eV.", "Where Mo has a partly filled d or f shell, its levels are less sure, since its structures and spins come from semilocal functionals, and a hybrid too can misplace such a shell.", "Each charge's spin was chosen at a k-point that splits degenerate levels, and in PBEsol unless another came close there, so a higher one may be the true one. An electron that might trap itself beside it wasn't sought. Only the nearest neighbours are listed, so longer bonds may be left out.", "The remaining notes are on the crystal's structure and ground state.", "The gap in r²SCAN+rVV10 is typically 20 to 30% too narrow, by our tests."], "structure": {"cell": {"a": 3.301, "c": 20.302}, "sites": [["W", "2g", 0, 0, 0.3232], ["Mo", "1c", "1/3", "2/3", 0], ["Se", "2g", 0, 0, 0.0817], ["Se", "2h", "1/3", "2/3", 0.2412], ["Se", "2h", "1/3", "2/3", 0.4052]], "relaxed_in": "r²SCAN+rVV10", "starting_structure": "a calculated one from the Alexandria database"}, "values": {"host_band_gap_eV": 1.53, "stable_charges": [0], "transition_levels": []}, "ground_state": {"method": "r²SCAN+rVV10", "program": "our DFT code", "energy_above_hull_meV_per_atom": 11, "magnetic_order": "none"}, "notes_on_the_results": {"notes": ["The defect is neutral at every Fermi level, with no level found in the gap. No positive state was found to be stable in the gap. No negative state was found to be stable in the gap.", "Counting from the valence-band top, the study from r²SCAN+rVV10's energies, in the same gap, has no level in the gap.", "At a charge of 0, it has 6 Se at 2.53 Å, where W had 6 Se at 2.53 Å.", "The remaining notes are on the crystal's structure and ground state.", "The crystal lies 11 meV per atom above another structure of this formula, one from our own calculations in space group Cmcm."], "on_the_method": {"known_error": "This sort of defect wasn't checked systematically, but donors' levels deeper than 0.1 eV were 0.3 eV from measured ones on average, and anion vacancies' 0.5 eV."}}, "run_times": {"this_property": ["Our DFT code, r²SCAN single point, 2 runs (9 atoms): 13 s (98 k-points) and 17 s (242 k-points) on 4 vCPUs (AMD EPYC).", "Our DFT code, r²SCAN single point with band energies, 2 runs (9 atoms, 98 k-points): 18 s (bands at 23 k-points) and 23 s (bands at 47 k-points) on 4 vCPUs (AMD EPYC).", "Our DFT code, HSE06 single point with band energies (9 atoms, 128 k-points, bands at 3 k-points): 95 s on 16 vCPUs (Intel Xeon).", "Our DFT code, r²SCAN single point with band energies (9 atoms, 162 k-points, bands at 4 k-points): 18 s on 4 vCPUs (Intel Xeon).", "Our DFT code, r²SCAN DFPT Γ-point phonons, permittivity and Born charges with their ground state (9 atoms, 200 k-points, further k-points of its own for the field's response): 99 s on 16 vCPUs (Intel Xeon).", "pydefect, finite-size charge corrections, 12 runs: 2 to 3 s each on 4 vCPUs (Intel Xeon), summing to 29 s.", "Its runs, timed or not, include those on the perfect crystal, and the semilocal search for the defect's structures."]}}